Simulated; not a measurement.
{"formula": "SrZr4Se8", "space_group": "R-3m", "property": "orbital make-up of the electronic states", "method": {"name": "r²SCAN+rVV10, with Löwdin's projections of the states", "program": "our DFT code", "known_error": "In our tests on 61 crystals, our DFT code and VASP agreed within 0.05 eV on a centre and 1 point on a share nine times in ten, but another choice of orbitals often changes a share by 10 to 60% of itself, and typically moves a centre by 0.1 eV, or by 0.3 for an early metal's d and 0.7 for a metal's p."}, "notes": ["Our DFT code projects the states on free atoms' orbitals, made orthogonal by Löwdin's method, and our own script averages over energy, so counts and shares are approximate.", "A shell's centre is the mean energy of the middle 80% of its filled states, over all its element's atoms, and its marks are the means around their 10% and 90% points. Its count includes its share of the bonds, so a formally empty shell has one too.", "Energies are from the Fermi level, and states are counted down to −17 eV. A shell may have gaps between its marks, so its centre is a mean and needn't be a level. Weight in a distant band can pull a mark far out, and the centre too.", "Densities of states are of both spins, and are converged to about 5%, except beside narrow peaks and in dips. Those at the Fermi level are averaged over about 0.1 eV, so beside a steep edge they take in its tail.", "The rest of the states lies in shells that aren't named, such as most elements' outer s, or in no orbital, as between the atoms. Most metals' empty p shells aren't projected on, so their neighbours' counts and shares take in part of that weight.", "The empty d shell of Sr is projected on for the shares, and not for the counts.", "The d shell of Sr is wide enough to take in part of the neighbours' states, so its weight at the Fermi level can be too high.", "These states are calculated without spin–orbit coupling, which would split Se 4p."], "values": {"filled_shells": {"Zr 4d": {"electrons_per_atom": 2.8, "centre_eV": null, "lower_mark_eV": null, "upper_mark_eV": -0.7}, "Se 4p": {"electrons_per_atom": 4.6, "centre_eV": -3.67, "lower_mark_eV": -5.1, "upper_mark_eV": -2.2}}, "states_at_the_fermi_level_per_eV_per_atom": 0.36, "mean_states_per_eV_per_atom_in_ranges_from_the_fermi_level": {"−1.5 to 0 eV": 0.12, "−0.3 to 0 eV": 0.37, "0 to 0.3 eV": 0.43, "0 to 1.5 eV": 0.56}, "shares_at_the_fermi_level_percent": {"Zr 4d": 75, "Se 4p": 17, "Sr 4d": 3, "the rest": 5}, "states_at_the_fermi_level_per_eV_per_atom_of_its_element": {"Sr 4d": 0.14, "Zr 4d": 0.88, "Se 4p": 0.098}}, "structure": {"cell": {"a": 7.556, "c": 21.859}, "sites": [["Sr", "3a", 0, 0, 0], ["Zr", "3b", 0, 0, 0.5], ["Zr", "9d", 0.5, 0, 0.5], ["Se", "6c", 0, 0, 0.2393], ["Se", "18h", 0.1636, 0.8364, 0.5737]], "relaxed_in": "r²SCAN+rVV10", "starting_structure": "a calculated one from the Alexandria database"}, "ground_state": {"method": "r²SCAN+rVV10", "program": "our DFT code", "energy_above_hull_meV_per_atom": 8, "magnetic_order": "none"}, "notes_on_the_results": {"notes": ["Part of Zr 4d lies far down, among the s bands, which pull its lower mark down to −9.4 eV, and can pull its centre too, which comes out at −3.75 eV, so neither is given as a value.", "Within 1.5 eV of the Fermi level the density of states, per eV and atom and averaged over about 0.1 eV, is highest (0.80) at +0.55 eV. Unaveraged, it is under 0.002, as in a gap or a very light band, from about −1.23 to −0.63 eV."]}, "run_times": {"this_property": ["Our DFT code, r²SCAN+rVV10 single point with density of states, 2 runs (13 atoms, 6×6×6 k-mesh, 11×11×11 k-mesh for the density of states): 40 to 49 s each on 16 vCPUs (AMD EPYC).", "Of these, the runs added for the analysis of the shells (methods run: r²SCAN+rVV10) used 11 vCPU-minutes.", "Of these, the runs added for the analysis of the Fermi level (methods run: r²SCAN+rVV10) used 13 vCPU-minutes.", "A calculation may also rest on runs that weren't added for it."]}}